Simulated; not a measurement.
{"formula": "Nb5Ru6Cu", "space_group": "Immm", "property": "electric field gradients and quadrupole couplings", "method": {"name": "r²SCAN", "program": "dft", "known_error": "In our tests on 74 crystals, 83 quadrupole couplings of various elements lay typically 10% from the measured ones, and within 25% four times in five, though small ones can be far off."}, "notes": ["The gradients are for atoms at rest. Vzz is the tensor's principal value of largest size. A coupling is the size of eQVzz/h, for the isotope's tabulated quadrupole moment Q (Stone, IAEA, INDC(NDS)-0833, 2021). A site's number counts its element's sites in the structure's order."], "caution": "Some of these results are doubtful; see the notes after them.", "structure": {"cell": {"a": 4.412, "b": 6.278, "c": 13.205}, "sites": [["Nb", "2a", 0, 0, 0], ["Nb", "4i", 0, 0, 0.3413], ["Nb", "4j", 0.5, 0, 0.1636], ["Ru", "4h", 0, 0.2493, 0.5], ["Ru", "8l", 0, 0.2502, 0.1695], ["Cu", "2d", 0.5, 0, 0.5]], "relaxed_in": "r²SCAN", "starting_structure": "a calculated one from the Alexandria database"}, "values": {"sites": {"Nb1": {"Vzz_1e21_V_per_m2": 6.65, "asymmetry": 0.96, "isotope": "93Nb", "quadrupole_coupling_size_MHz": 51.5, "highest_NQR_line_MHz": 7.89}, "Nb2": {"Vzz_1e21_V_per_m2": -2.55, "asymmetry": 0.91, "isotope": "93Nb", "quadrupole_coupling_size_MHz": 19.8, "highest_NQR_line_MHz": 3.06}, "Nb3": {"Vzz_1e21_V_per_m2": -0.39, "asymmetry": 0.79, "isotope": "93Nb", "quadrupole_coupling_size_MHz": 3.04, "highest_NQR_line_MHz": 0.481}, "Ru1": {"Vzz_1e21_V_per_m2": 4.15, "asymmetry": 0.88, "isotope": "101Ru", "quadrupole_coupling_size_MHz": 46.1, "highest_NQR_line_MHz": 12.4}, "Ru2": {"Vzz_1e21_V_per_m2": -2.63, "asymmetry": 0.84, "isotope": "101Ru", "quadrupole_coupling_size_MHz": 29.3, "highest_NQR_line_MHz": 7.95}, "Cu": {"Vzz_1e21_V_per_m2": 0.14, "asymmetry": 0.9, "Vzz_axis": "along b", "isotope": "63Cu", "quadrupole_coupling_size_MHz": 0.725, "highest_NQR_line_MHz": 0.408}}}, "ground_state": {"method": "r²SCAN", "program": "dft", "energy_above_hull_meV_per_atom": 35, "magnetic_order": "none"}, "notes_on_the_results": {"notes": ["At Cu, a coarser mesh of k-points changes the gradient by 20%.", "By Löwdin's projections, Cu's d orbitals hold 9.72 electrons, and dxy + dx²−y² − (dxz + dyz)/2 − dz² is 0.00, with z along the axis of Vzz. These counts move charge from anions to cations, so they compare only between sites with like neighbours, and to about 0.03 electron. A positive imbalance makes Vzz more positive, but uneven p orbitals, which aren't counted, often outweigh it.", "At Nb1, Nb2, Nb3, Ru1 and Ru2, a coarser mesh of k-points may change the gradient by up to a quarter, or by 0.04 × 10²¹ V/m² where it is small.", "Where the asymmetry is near 1, Vzz's sign and axis say little."]}, "run_times": {"this_property": ["r²SCAN single point with electric field gradients (12 atoms, 1,080 k-points): 20 s on 16 vCPUs (AMD EPYC).", "r²SCAN single point with electric field gradients (12 atoms, 480 k-points): 68 s on 4 vCPUs (Intel Xeon).", "r²SCAN single point (12 atoms, 480 k-points): 83 s on 4 vCPUs (Intel Xeon).", "Together these used 15 vCPU-minutes."]}}